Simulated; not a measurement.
{"formula": "Fr3NpF7", "space_group": "Cm", "property": "Bader charges", "method": {"name": "r²SCAN+U (U = 1 eV on Np), with Bader's analysis of the density", "program": "our DFT code", "known_error": "In our tests on over 100 crystals, our DFT code's and VASP's mean charges of an element differed by 0.01 e in the median, and by about 0.3 e at most, in perchlorates, where our DFT code's match a calculation with all the electrons."}, "notes": ["A Bader charge is not an oxidation state: in a salt it's usually smaller, and in an alloy it also counts how the atoms share the space.", "Our own script averages the atoms' charges, and gives any maximum of the density on a bond between two like atoms of a non-metal or metalloid to those atoms.", "The values leave out spin–orbit coupling.", "The remaining notes are on the crystal's structure and ground state.", "Nearly all the compounds of Fr from which the hull is built are copies of like elements' compounds, so a missing competing phase is likelier than usual.", "The ground state's moments on neptunium are the spins alone, without the orbital moments that spin–orbit coupling brings. The real moments on neptunium, and their order, may be quite different, or they may vanish.", "With spin–orbit coupling a gap in r²SCAN+U is usually too narrow, so it needn't be nearer the real one than the gap without.", "r²SCAN+U can choose the wrong magnetic order, or give one to a crystal that really has none."], "caution": "The crystal's structure or ground state is in some doubt; see the notes after the results.", "structure": {"cell": {"a": 9.615, "b": 9.138, "c": 7.788, "beta": 124.09}, "sites": [["Fr", "2a", 0, 0, 0], ["Fr", "4b", 0.0011, 0.2599, 0.4967], ["Np", "2a", 0.5426, 0, 0.0274], ["F", "2a", 0.3786, 0, 0.1443], ["F", "2a", 0.6317, 0, 0.8169], ["F", "2a", 0.8327, 0, 0.2301], ["F", "4b", 0.1286, 0.297, 0.2227], ["F", "4b", 0.3757, 0.1668, 0.7969]], "relaxed_in": "r²SCAN+U (U = 1 eV on Np)", "starting_structure": "a guess, made by putting other elements into another crystal's structure, with its cell estimated from like compounds, by learned potentials and a fit to DFT's volumes"}, "values": {"mean_charges_e": {"Fr": 0.94, "Np": 2.81, "F": -0.8}, "mean_basin_volumes_Å3": {"Fr": 41.7, "Np": 16.4, "F": 17.3}}, "ground_state": {"method": "r²SCAN+U", "program": "our DFT code", "energy_above_hull_meV_per_atom": 0, "magnetic_order": "ferromagnetic", "kind_of_order_is_decided_in_this_method": false}, "notes_on_the_results": {"notes": ["The basins leave out 7% of the cell, where the density is under 0.001 electrons per bohr³.", "The remaining notes are on the crystal's structure and ground state.", "The magnetic order is undecided, since the lowest states are too close to rank with confidence."]}, "run_times": {"this_property": ["Our DFT code, r²SCAN+U single point with Bader charges (11 atoms, 128 k-points, spin-polarised): 75 s on 16 vCPUs (Intel Xeon)."]}}